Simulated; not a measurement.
{"material": "amorphous ZnSnO₃", "defect": "C in place of O", "method": "These results are calculated by density functional theory, in the hybrid HSE06 unless a key names another functional. The film is modelled by 6 periodic cells, with no surface, which were chosen from 8 for a low energy and a wide gap. First the learned potential PET-MAD-S 1.6 quenched them from the melt at about 60 K/ps, with springs to keep hot anions from pairing. r²SCAN then aged each by keeping whichever of over 100 local disturbances lowered it, and r²SCAN+rVV10 relaxed it to zero stress. Plain r²SCAN then relaxed its atoms once more. Each site is a random O atom of a cell. The film only relaxes about the defect, and isn't melted or annealed with it, so an impurity that was there during growth may be bonded otherwise. Our plane-wave PAW DFT code relaxed each charge at fixed volume and spin, first in r²SCAN (500 eV) from distorted starts and from the neighbouring charges' structures, and then in HSE06 (450 eV) from the best of those, at the k-point (¼, ¼, ¼), with Γ too for the band edges. Spin–orbit coupling and zero-point motion are left out. Charged cells have Kumagai and Oba's correction, and vertical levels that of Gake et al., both in our own code, with the film's dielectric constants from perturbation theory in r²SCAN, at Γ in one to three of its cells.", "known_error": "In our tests, mostly on vacancies, H and main-group guests in oxides and nitrides, a site's thermodynamic level in HSE06 moved by 0.05 eV in VASP at the same structures (root mean square), by 0.2 in a cell four times as large, and by 0.2 with 60% more starts, which moved a mean of six sites by 0.1. Most hardly moved, and a few by 1 eV or more. Those starts moved HSE06's vertical levels by 0.4 eV, and formation energies in both HSE06 and r²SCAN by 0.2, apart from two sites in Si₃N₄. Where we compared them, HSE06's gaps of such cells lay from about 1.5 eV under measured ones (SiO₂ and AlN) to about 1 over (Nb₂O₅), so whether a level near an edge is in a real film's gap isn't settled.", "check_against_measurements": "In HSE06, eleven vertical levels in amorphous oxides were 0.9 eV from measured absorption, photoemission and detrapping energies (root mean square), which misses our bar of 0.6, though an absorption also has the attraction that these leave out. The error in a change was 1.2 eV, against 2.1 for predicting none. HSE06's thermodynamic levels in two silicate glasses failed against redox potentials in melts: under 80% of pairs were in order, and changes were worse than predicting none. A melt compensates each charge and these cells don't, and the errors follow the defect's charge, by about 1 eV for each unit.", "definitions": "A level is the Fermi level at which two relaxed charges are equal in energy, whatever barrier lies between them. A vertical level keeps the atoms of its first charge, and has no attraction between electron and hole. Each method's edges are its own highest filled and lowest empty levels of the same cell with nothing added. They can be tail states, and they and the film's own traps can lie on the miscoordinated atoms that a fast quench leaves. U is the level at which a charge gains an electron less that at which it loses one. It is given only at sites where every carrier is on or beside the defect, so its mean needn't be the difference of the mean levels. A carrier counts as spread if under about half of it lies in a sphere of 15 atoms' volume. So small a cell can't hold a shallow, hydrogen-like state. A state with no unpaired electron is spin-restricted. Each method has its own state of each charge, which is the lowest that it found, except that one with a spread carrier has to be 0.7 eV lower to count, and one with a carrier trapped elsewhere 0.5 eV. Charges that weren't tried can be lower, as the film itself can trap further carriers. A bond is any contact within 0.45 Å of the covalent radii's sum that no third atom bridges at over 80°. Formation energies have the Fermi level at the method's own valence edge, and exchange atoms with graphite and O₂ molecules. They leave out what the glass itself gained, where undoing the defect shows a gain. An atom's spin or share is that in its Voronoi cell.", "charges_tried": ["+2", "+1", "0", "−1", "−2"], "site": "2 of 6", "place_angstrom": [8.55, 10.86, 8.56], "bonds_of_the_O_that_was_there_in_r2scan": "Zn at 1.99, Sn at 2.05, Sn at 2.10, Zn at 2.30 Å", "the_host_cells_atoms_by_number_of_bonds_in_r2scan": {"O": {"3": 45, "4": 18}, "Sn": {"5": 6, "6": 15}, "Zn": {"3": 1, "4": 16, "5": 4}}, "structure_before_relaxing_made_from_the_r2scan_host": {"lattice_angstrom": [[10.832, 0.157, 0.045], [0.161, 10.828, 0.126], [0.05, 0.124, 10.786]], "positions_angstrom": {"O1": [7.28, -0.57, 0.47], "O2": [10.28, 3.53, 4.04], "O3": [2.62, 6.85, 2.33], "O4": [10.74, 2.54, 8.62], "O5": [5.34, 1.03, 0.39], "O6": [4.28, 2.23, 5.21], "O7": [0.46, 10.65, 7.97], "O8": [9.92, 6.3, 5.51], "O9": [4.39, 8.04, 4.31], "O10": [1.92, 6.47, 4.87], "O11": [2.83, 9.47, 8.55], "O12": [0.17, 2.83, 1.3], "O13": [7.66, 4.17, 1.11], "O14": [9.12, 6.74, 0.62], "O15": [7.57, 5.59, 3.53], "O16": [1.75, 1.35, 4.8], "O17": [0.41, 8.41, 3.28], "O18": [4.75, 5.29, 4.32], "O19": [4.87, 3.87, 10.19], "O20": [6.71, 4.65, 6.32], "O21": [9.94, 0.94, 10.78], "O22": [2.7, 4.18, 1.03], "O23": [7.06, 5.13, 9.09], "O24": [1.08, 6.51, 10.76], "O25": [10.76, 5.83, 2.49], "O26": [5.93, 1.9, 8.03], "O27": [9.7, 0.95, 5.51], "O28": [4.84, 3.27, 2.33], "O29": [9.82, 4.44, -0.44], "O30": [8.26, 7.7, 7.91], "O31": [2.02, 3.95, 3.64], "O32": [3.64, 6.99, 9.78], "O33": [3.99, 10.4, 5.9], "O34": [1.18, 4.23, 6.24], "O35": [2.93, 9.92, 3.08], "O36": [1.48, 7.09, 7.54], "O37": [-1.18, 8.91, 6.09], "O38": [4.21, 9.32, 0.66], "O39": [2.71, 1.56, 2.23], "O40": [9.89, 5.79, 8.17], "O41": [9.67, 9.1, 1.05], "O42": [6.54, 8.41, 2.37], "O43": [10.62, 8.41, 9.11], "O44": [4.95, 7.73, 7.36], "O45": [5.39, 0.21, 3.29], "O46": [6.78, 7.31, 10.35], "O47": [5.07, 6.04, 1.7], "O48": [1.81, 4.07, 9.32], "O49": [3.94, 4.8, 7.3], "O50": [1.45, 9.39, 5.44], "O51": [8.63, 10.2, 3.62], "O52": [1.51, 9.02, 11.17], "O53": [6.7, 10.35, 6.12], "O54": [0.16, 11.2, 2.95], "O55": [2.75, 1.19, 10.45], "O56": [2.77, 1.43, 7.46], "O57": [6.71, 7.42, 5.26], "O58": [8.24, 1.8, 1.86], "O59": [7.07, 2.43, 4.32], "O60": [7.81, 2.42, 9.65], "O61": [5.51, -0.72, 8.87], "O62": [8.64, 2.92, 6.92], "Sn63": [5.4, 8.87, 5.83], "Sn64": [10.45, 10.08, 4.61], "Sn65": [9.1, 2.76, 0.29], "Sn66": [3.53, 0.73, 3.95], "Sn67": [3.55, 4.93, 2.71], "Sn68": [5.7, 10.12, 1.67], "Sn69": [0.89, 2.21, 3.1], "Sn70": [9.3, 10.88, 1.84], "Sn71": [7.09, 3.52, 8.0], "Sn72": [5.95, 6.79, 3.45], "Sn73": [2.37, 8.17, 3.92], "Sn74": [1.81, 7.9, 9.37], "Sn75": [9.7, 1.3, 7.5], "Sn76": [2.15, 10.49, 6.96], "Sn77": [0.85, 4.44, 0.28], "Sn78": [6.75, 0.69, 9.56], "Sn79": [0.47, 5.12, 4.43], "Sn80": [0.2, 7.51, 1.44], "Sn81": [3.96, 2.6, 11.47], "Sn82": [10.29, 7.51, 7.21], "Sn83": [8.54, 6.44, 9.51], "Zn84": [8.84, 2.72, 4.95], "Zn85": [5.46, 8.07, 9.18], "Zn86": [2.52, 2.88, 5.98], "Zn87": [5.37, 5.97, 6.77], "Zn88": [6.1, 5.05, 0.19], "Zn89": [3.61, 4.97, 9.21], "Zn90": [3.83, 7.4, 0.88], "Zn91": [5.63, 3.63, 4.93], "Zn92": [4.76, 1.12, 6.81], "Zn93": [10.32, 10.14, 9.84], "Zn94": [1.72, 2.03, 9.06], "Zn95": [7.82, 8.21, 0.88], "Zn96": [8.82, 5.42, 2.09], "Zn97": [2.51, 5.79, 6.59], "Zn98": [2.32, 10.43, 1.28], "Zn99": [7.88, -1.35, 7.1], "Zn100": [8.05, 5.95, 5.42], "Zn101": [3.93, 10.55, 9.74], "Zn102": [11.06, 4.34, 8.01], "Zn103": [6.79, 3.03, 2.44], "Zn104": [7.26, 11.3, 4.49], "C105": [8.55, 10.86, 8.56]}}, "gap_in_hse06_ev": 2.52, "gap_in_r2scan_ev": 1.28, "levels": [{"charges": "+2/+1", "above_valence_edge_in_hse06_ev": null, "below_conduction_edge_in_hse06_ev": null, "notes_on_hse06": ["Here there is no value, as a carrier is spread over the cell at charge +1."]}, {"charges": "+1/0", "above_valence_edge_in_hse06_ev": null, "below_conduction_edge_in_hse06_ev": null, "notes_on_hse06": ["Here there is no value, as a carrier is spread over the cell at charge +1."]}, {"charges": "0/−1", "above_valence_edge_in_hse06_ev": 2.72, "below_conduction_edge_in_hse06_ev": -0.21, "above_valence_edge_in_r2scan_ev": 1.53, "notes_on_hse06": ["Here it lies above the conduction edge, so charge −1 is at best metastable."]}, {"charges": "−1/−2", "above_valence_edge_in_hse06_ev": 2.41, "below_conduction_edge_in_hse06_ev": 0.11, "above_valence_edge_in_r2scan_ev": 1.59, "notes_on_hse06": ["Here neither charge is the lowest anywhere in the gap."]}, {"charges": "+2/0", "above_valence_edge_in_hse06_ev": 3.07, "below_conduction_edge_in_hse06_ev": -0.55, "above_valence_edge_in_r2scan_ev": 2.02, "notes_on_hse06": ["Here it lies above the conduction edge, so charge 0 is at best metastable.", "Here a carrier lies mainly on the film's atoms beyond the defect's first neighbours at charge +2, in a trap that the film has anyway or that the defect made."]}, {"charges": "0/−2", "above_valence_edge_in_hse06_ev": 2.57, "below_conduction_edge_in_hse06_ev": -0.05, "above_valence_edge_in_r2scan_ev": 1.56, "notes_on_hse06": ["Here it lies above the conduction edge, so charge −2 is at best metastable."]}], "vertical_levels": [{"from_charge": "0", "to_charge": "+1", "above_valence_edge_in_hse06_ev": 0.59, "below_conduction_edge_in_hse06_ev": 1.93}, {"from_charge": "−1", "to_charge": "−2", "above_valence_edge_in_hse06_ev": 3.43, "below_conduction_edge_in_hse06_ev": -0.91, "notes_on_hse06": ["Here it lies within the conduction band."]}, {"from_charge": "−2", "to_charge": "−1", "above_valence_edge_in_hse06_ev": 1.49, "below_conduction_edge_in_hse06_ev": 1.02}], "u_by_charge_in_hse06_ev": {"−1": -0.31}, "states_in_hse06": [{"charge": "+2", "unpaired_electrons": 0, "carriers": "some trapped elsewhere in the film", "lowest_of_the_charges_tried_at_fermi_levels": "throughout the gap", "formation_energy_in_r2scan_ev": 2.6, "correction_included_in_hse06_ev": 0.34, "bonds_of_the_added_C": "O at 1.37, O at 1.41, O at 1.42, Sn at 2.26 Å", "new_bonds_between_anions": ["O1–C105 at 1.42 Å", "O21–C105 at 1.37 Å", "O46–C105 at 1.41 Å"], "shortest_new_or_shortened_unbridged_contacts_between_the_films_cations": ["Sn75–Zn93 at 2.58 Å"], "trapped_pairs": [{"what": "a pair of electrons", "mainly_on": [{"atom": "Sn75", "share": 0.28, "from_the_added_atom_angstrom": 3.6, "bonds": "O at 2.01, O at 2.15, O at 2.17, O at 2.26, Zn at 2.58 Å"}, {"atom": "Zn93", "share": 0.14, "from_the_added_atom_angstrom": 2.7, "bonds": "O at 1.99, O at 2.01, O at 2.05, Sn at 2.58 Å"}]}], "other_minima": [{"uncorrected_energy_over_this_in_hse06_ev": 0.41, "unpaired_electrons": 0}], "unpaired_electrons_tried_in_either_method": [0, 2], "starts": {"HSE06": 2, "r²SCAN": 19}, "largest_force_ev_per_angstrom": 0.047, "relaxed_positions_of_atoms_that_moved_over_0.15_angstrom": {"O1": [7.13, -0.46, 1.03], "O4": [10.27, 2.41, 9.25], "O5": [4.92, 0.78, 0.57], "O7": [0.7, 11.08, 8.0], "O8": [9.89, 6.28, 5.35], "O9": [4.45, 7.97, 4.57], "O11": [2.73, 9.33, 8.56], "O12": [0.22, 2.85, 1.12], "O13": [7.71, 4.03, 1.2], "O14": [7.94, 6.62, 0.39], "O17": [0.74, 8.63, 3.31], "O18": [4.74, 5.26, 4.16], "O19": [4.72, 3.09, 9.88], "O20": [6.8, 4.85, 6.35], "O21": [8.83, 0.32, 10.48], "O22": [2.75, 4.18, 0.79], "O23": [6.96, 5.42, 9.06], "O24": [0.81, 6.52, 10.79], "O25": [10.65, 6.01, 2.54], "O26": [6.26, 2.23, 7.64], "O27": [9.92, 1.0, 5.54], "O28": [4.84, 3.24, 2.14], "O29": [9.72, 4.74, -0.27], "O31": [2.0, 4.03, 3.42], "O32": [3.28, 6.61, 9.73], "O33": [4.13, 10.5, 5.93], "O35": [3.36, 9.85, 2.85], "O37": [-0.85, 8.84, 5.96], "O38": [4.64, 8.97, 0.2], "O40": [9.72, 5.52, 7.94], "O41": [9.65, 8.79, 1.46], "O42": [6.34, 8.4, 2.47], "O43": [10.41, 8.15, 9.09], "O44": [5.34, 8.01, 7.69], "O46": [7.54, 9.53, 9.93], "O47": [5.12, 6.0, 1.55], "O48": [1.64, 3.88, 9.12], "O49": [4.11, 4.99, 7.3], "O50": [1.75, 9.51, 5.42], "O51": [8.84, 10.26, 3.79], "O52": [1.65, 8.94, 11.22], "O53": [6.97, 10.21, 5.98], "O54": [0.34, 11.16, 2.68], "O55": [2.38, 1.07, 10.6], "O57": [6.87, 7.56, 5.17], "O58": [8.61, 1.79, 1.83], "O59": [7.15, 2.57, 4.38], "O60": [7.64, 2.84, 9.67], "O61": [4.96, 0.1, 8.61], "O62": [9.08, 3.01, 6.97], "Sn63": [5.49, 8.94, 5.98], "Sn64": [10.8, 10.29, 4.65], "Sn67": [3.63, 4.87, 2.53], "Sn68": [5.28, 9.98, 1.86], "Sn70": [9.31, 10.73, 1.88], "Sn71": [7.48, 3.78, 7.89], "Sn73": [2.57, 8.15, 3.97], "Sn74": [1.66, 7.8, 9.36], "Sn75": [9.48, 1.02, 7.66], "Sn76": [2.31, 10.53, 7.03], "Sn77": [0.87, 4.43, 0.06], "Sn78": [6.09, 1.47, 9.6], "Sn80": [0.52, 7.55, 1.63], "Sn81": [3.73, 2.45, 11.49], "Sn82": [10.31, 7.31, 7.05], "Sn83": [8.82, 6.47, 9.42], "Zn84": [9.01, 2.67, 5.0], "Zn85": [5.74, 9.09, 9.2], "Zn87": [5.64, 6.12, 7.57], "Zn88": [6.43, 5.16, 0.29], "Zn89": [3.53, 4.64, 9.1], "Zn90": [3.83, 7.23, 0.61], "Zn91": [5.61, 3.75, 5.15], "Zn92": [4.69, 1.36, 6.98], "Zn93": [8.95, 9.47, 8.54], "Zn94": [1.37, 1.74, 9.07], "Zn95": [7.78, 8.32, 1.12], "Zn98": [1.93, 10.51, 1.46], "Zn99": [8.09, -1.92, 5.07], "Zn100": [8.05, 5.85, 5.28], "Zn101": [3.58, 10.46, 9.92], "Zn102": [10.87, 3.99, 7.83], "Zn104": [7.22, 11.48, 4.56], "C105": [7.68, 10.78, 10.59]}}, {"charge": "+1", "unpaired_electrons": 1, "carriers": "some spread over the cell", "bonds_of_the_added_C": "O at 1.37, O at 1.41, O at 1.42, Sn at 2.25 Å", "new_bonds_between_anions": ["O1–C105 at 1.42 Å", "O21–C105 at 1.37 Å", "O46–C105 at 1.41 Å"], "shortest_new_or_shortened_unbridged_contacts_between_the_films_cations": ["Sn75–Zn93 at 2.58 Å"], "atoms_with_most_spin": [{"atom": "Sn69", "spin": 0.02, "from_the_added_atom_angstrom": 6.0, "bonds": "O at 2.01, O at 2.06, O at 2.06, O at 2.11, O at 2.12, O at 2.13 Å"}], "other_minima": [{"uncorrected_energy_over_this_in_hse06_ev": 0.43, "unpaired_electrons": 1}, {"uncorrected_energy_over_this_in_hse06_ev": 1.44, "unpaired_electrons": 1, "carriers": "on or beside the defect"}], "unpaired_electrons_tried_in_either_method": [1, 3], "starts": {"HSE06": 3, "r²SCAN": 24}, "largest_force_ev_per_angstrom": 0.017, "relaxed_positions_of_atoms_that_moved_over_0.15_angstrom": {"O1": [7.14, -0.46, 1.02], "O4": [10.27, 2.41, 9.24], "O5": [4.93, 0.78, 0.57], "O7": [0.71, 11.1, 7.99], "O8": [9.89, 6.3, 5.35], "O9": [4.46, 7.97, 4.56], "O11": [2.74, 9.34, 8.55], "O12": [0.21, 2.85, 1.11], "O13": [7.7, 4.03, 1.2], "O14": [7.93, 6.62, 0.39], "O17": [0.73, 8.63, 3.32], "O18": [4.74, 5.26, 4.17], "O19": [4.73, 3.09, 9.87], "O20": [6.79, 4.86, 6.35], "O21": [8.84, 0.34, 10.48], "O22": [2.74, 4.19, 0.78], "O23": [6.96, 5.42, 9.06], "O24": [0.8, 6.52, 10.78], "O25": [10.64, 6.01, 2.53], "O26": [6.26, 2.23, 7.63], "O27": [9.9, 1.01, 5.54], "O28": [4.84, 3.24, 2.14], "O29": [9.71, 4.74, -0.28], "O31": [1.99, 4.03, 3.42], "O32": [3.28, 6.62, 9.73], "O33": [4.14, 10.51, 5.93], "O35": [3.36, 9.85, 2.84], "O37": [-0.85, 8.85, 5.97], "O38": [4.65, 8.97, 0.19], "O40": [9.73, 5.53, 7.93], "O41": [9.65, 8.79, 1.45], "O42": [6.36, 8.41, 2.47], "O43": [10.42, 8.17, 9.06], "O44": [5.34, 8.01, 7.69], "O46": [7.55, 9.54, 9.93], "O47": [5.13, 6.01, 1.55], "O48": [1.64, 3.89, 9.11], "O49": [4.11, 4.98, 7.3], "O50": [1.75, 9.5, 5.42], "O51": [8.83, 10.27, 3.79], "O52": [1.65, 8.95, 11.21], "O53": [6.98, 10.22, 5.99], "O54": [0.34, 11.16, 2.67], "O55": [2.38, 1.07, 10.59], "O57": [6.88, 7.56, 5.18], "O58": [8.6, 1.79, 1.84], "O59": [7.15, 2.58, 4.39], "O60": [7.64, 2.84, 9.67], "O61": [4.96, 0.09, 8.61], "O62": [9.08, 3.02, 6.97], "Sn63": [5.49, 8.94, 5.99], "Sn64": [10.81, 10.3, 4.65], "Sn67": [3.63, 4.87, 2.53], "Sn68": [5.28, 9.98, 1.86], "Sn69": [0.87, 2.3, 2.98], "Sn70": [9.31, 10.73, 1.88], "Sn71": [7.47, 3.78, 7.89], "Sn73": [2.57, 8.15, 3.97], "Sn74": [1.67, 7.81, 9.35], "Sn75": [9.48, 1.02, 7.66], "Sn76": [2.32, 10.54, 7.03], "Sn77": [0.87, 4.44, 0.05], "Sn78": [6.09, 1.47, 9.59], "Sn80": [0.52, 7.56, 1.62], "Sn81": [3.73, 2.46, 11.49], "Sn82": [10.32, 7.32, 7.05], "Sn83": [8.81, 6.47, 9.42], "Zn84": [9.0, 2.68, 4.99], "Zn85": [5.75, 9.08, 9.2], "Zn87": [5.63, 6.12, 7.57], "Zn88": [6.42, 5.16, 0.28], "Zn89": [3.53, 4.64, 9.11], "Zn90": [3.83, 7.23, 0.6], "Zn91": [5.61, 3.75, 5.15], "Zn92": [4.69, 1.36, 6.97], "Zn93": [8.94, 9.48, 8.51], "Zn94": [1.37, 1.75, 9.06], "Zn95": [7.78, 8.32, 1.12], "Zn98": [1.93, 10.52, 1.46], "Zn99": [8.1, -1.92, 5.06], "Zn100": [8.05, 5.86, 5.28], "Zn101": [3.59, 10.46, 9.92], "Zn102": [10.87, 3.99, 7.82], "Zn104": [7.23, 11.48, 4.55], "C105": [7.68, 10.78, 10.58]}}, {"charge": "0", "unpaired_electrons": 0, "carriers": "on or beside the defect", "formation_energy_in_r2scan_ev": 6.64, "bonds_of_the_added_C": "O at 1.46, Zn at 1.92, Sn at 2.14, Sn at 2.17 Å", "new_bonds_between_anions": ["O21–C105 at 1.46 Å"], "other_minima": [{"uncorrected_energy_over_this_in_hse06_ev": 0.08, "unpaired_electrons": 0, "carriers": "some spread over the cell"}, {"uncorrected_energy_over_this_in_hse06_ev": 1.01, "unpaired_electrons": 2}], "unpaired_electrons_tried_in_either_method": [0, 2], "starts": {"HSE06": 3, "r²SCAN": 27}, "largest_force_ev_per_angstrom": 0.009, "relaxed_positions_of_atoms_that_moved_over_0.15_angstrom": {"O1": [7.14, -0.53, 0.89], "O3": [2.8, 6.79, 2.31], "O4": [10.93, 2.37, 8.42], "O5": [5.16, 0.93, 0.4], "O7": [0.38, 10.35, 7.67], "O8": [9.95, 6.11, 5.47], "O9": [4.35, 7.95, 4.46], "O13": [7.64, 4.25, 1.39], "O14": [9.03, 6.77, 0.77], "O15": [7.56, 5.63, 3.73], "O17": [0.57, 8.52, 3.11], "O19": [4.75, 3.72, 10.17], "O20": [6.72, 4.81, 6.51], "O21": [9.38, 1.11, 10.52], "O23": [7.03, 5.44, 9.19], "O26": [6.08, 2.17, 7.93], "O30": [8.36, 7.4, 7.4], "O32": [3.43, 6.8, 9.76], "O35": [3.32, 9.85, 2.78], "O37": [-0.89, 8.7, 5.79], "O38": [4.66, 9.0, 0.24], "O40": [9.95, 5.64, 8.13], "O42": [6.35, 8.3, 2.4], "O43": [10.39, 8.06, 9.11], "O44": [5.22, 7.94, 7.6], "O46": [7.57, 8.18, 9.87], "O47": [5.18, 5.92, 1.63], "O49": [4.05, 4.99, 7.34], "O50": [1.66, 9.52, 5.18], "O54": [0.27, 11.18, 2.7], "O55": [2.58, 1.08, 10.58], "O57": [6.77, 7.65, 5.18], "O58": [8.34, 1.88, 2.06], "O59": [7.07, 2.51, 4.52], "O60": [7.44, 2.92, 9.97], "O61": [5.28, -0.2, 8.66], "O62": [8.82, 3.0, 7.04], "Sn64": [10.6, 10.18, 4.53], "Sn65": [8.93, 2.94, 0.47], "Sn68": [5.45, 10.02, 1.79], "Sn70": [9.1, 10.88, 1.8], "Sn71": [7.31, 3.71, 8.09], "Sn73": [2.46, 8.15, 3.79], "Sn75": [9.68, 1.14, 7.59], "Sn78": [6.59, 1.01, 9.61], "Sn82": [10.4, 7.32, 7.05], "Sn83": [8.78, 6.54, 9.49], "Zn85": [5.85, 8.73, 9.24], "Zn87": [5.6, 6.1, 7.52], "Zn88": [6.09, 4.66, 0.24], "Zn90": [3.91, 7.23, 0.73], "Zn91": [5.59, 3.71, 5.25], "Zn92": [4.78, 1.12, 7.01], "Zn93": [9.26, 9.47, 9.66], "Zn95": [7.74, 8.25, 1.04], "Zn96": [8.81, 5.53, 2.31], "Zn97": [2.64, 5.86, 6.5], "Zn98": [1.9, 10.47, 1.41], "Zn99": [7.93, -1.91, 6.09], "Zn100": [8.02, 6.06, 5.64], "Zn101": [3.77, 10.47, 9.84], "Zn102": [11.05, 4.16, 7.85], "Zn103": [6.76, 3.06, 2.69], "C105": [8.82, 11.33, 9.52]}}, {"charge": "−1", "unpaired_electrons": 1, "carriers": "on or beside the defect", "formation_energy_in_r2scan_ev": 8.17, "correction_included_in_hse06_ev": 0.11, "bonds_of_the_added_C": "Zn at 1.96, Sn at 2.11, Sn at 2.11, Zn at 2.26 Å", "atoms_with_most_spin": [{"atom": "C105", "spin": 0.69}], "unpaired_electrons_tried_in_either_method": [1], "starts": {"HSE06": 1, "r²SCAN": 21}, "largest_force_ev_per_angstrom": 0.037, "relaxed_positions_of_atoms_that_moved_over_0.15_angstrom": {"O1": [7.2, -0.44, 0.64], "O5": [5.15, 0.95, 0.36], "O26": [5.99, 2.09, 7.97], "O30": [8.26, 7.5, 7.57], "O32": [3.51, 6.91, 9.76], "O35": [3.08, 9.91, 2.93], "O38": [4.45, 9.1, 0.4], "O40": [9.98, 5.84, 8.29], "O44": [5.03, 7.86, 7.42], "O46": [6.98, 7.81, 10.05], "O50": [1.53, 9.47, 5.33], "O54": [0.26, 11.17, 2.82], "O55": [2.53, 1.18, 10.58], "O58": [8.33, 1.85, 2.0], "O60": [7.68, 2.58, 9.8], "O61": [5.19, -0.33, 8.69], "O62": [8.76, 3.06, 6.94], "Sn71": [7.22, 3.61, 8.06], "Sn83": [8.51, 6.63, 9.43], "Zn85": [5.41, 8.49, 9.21], "Zn87": [5.5, 6.06, 7.14], "Zn88": [6.09, 4.75, 0.24], "Zn91": [5.6, 3.66, 5.13], "Zn92": [4.78, 1.02, 6.98], "Zn98": [1.86, 10.55, 1.46], "Zn100": [8.03, 6.08, 5.52], "Zn101": [3.73, 10.59, 9.89]}}, {"charge": "−2", "unpaired_electrons": 0, "formation_energy_in_r2scan_ev": 9.76, "correction_included_in_hse06_ev": 0.46, "bonds_of_the_added_C": "Zn at 1.95, Zn at 1.97, Sn at 2.07, Sn at 2.07 Å", "unpaired_electrons_tried_in_either_method": [0], "starts": {"HSE06": 1, "r²SCAN": 8}, "largest_force_ev_per_angstrom": 0.033, "relaxed_positions_of_atoms_that_moved_over_0.15_angstrom": {"O1": [7.21, -0.45, 0.69], "O4": [10.79, 2.43, 8.48], "O5": [5.16, 0.93, 0.31], "O7": [0.45, 10.52, 7.79], "O20": [6.73, 4.76, 6.44], "O23": [7.04, 5.27, 9.17], "O25": [10.68, 5.93, 2.58], "O26": [5.99, 2.13, 7.94], "O30": [8.26, 7.5, 7.56], "O32": [3.47, 6.87, 9.75], "O35": [3.1, 9.9, 2.89], "O37": [-1.1, 8.84, 5.97], "O38": [4.49, 9.08, 0.35], "O43": [10.49, 8.26, 9.14], "O44": [5.07, 7.87, 7.44], "O46": [7.02, 7.81, 10.06], "O50": [1.55, 9.45, 5.29], "O54": [0.28, 11.17, 2.84], "O55": [2.53, 1.16, 10.59], "O58": [8.3, 1.86, 2.05], "O60": [7.67, 2.6, 9.81], "O61": [5.17, -0.3, 8.64], "O62": [8.8, 3.05, 6.97], "Sn71": [7.25, 3.62, 8.06], "Sn75": [9.62, 1.17, 7.51], "Sn83": [8.56, 6.64, 9.43], "Zn85": [5.51, 8.56, 9.19], "Zn87": [5.53, 6.06, 7.23], "Zn88": [6.1, 4.74, 0.22], "Zn90": [3.85, 7.28, 0.77], "Zn91": [5.59, 3.67, 5.17], "Zn92": [4.81, 1.0, 6.95], "Zn93": [9.86, 10.01, 9.79], "Zn98": [1.82, 10.54, 1.44], "Zn100": [8.03, 6.09, 5.52], "Zn101": [3.73, 10.57, 9.87], "Zn102": [10.94, 4.22, 7.89], "Zn103": [6.79, 3.05, 2.6], "C105": [8.45, 10.74, 8.62]}}]}